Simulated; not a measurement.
{"formula": "In2VF4", "space_group": "I4/mmm", "property": "Bader charges", "method": {"name": "r²SCAN+U (U = 1 eV on V), with Bader's analysis of the density", "program": "our DFT code", "known_error": "In our tests on over 100 crystals, our DFT code's and VASP's mean charges of an element differed by 0.01 e in the median, and by about 0.3 e at most, in perchlorates, where our DFT code's match a calculation with all the electrons."}, "notes": ["A Bader charge is not an oxidation state: in a salt it's usually smaller, and in an alloy it also counts how the atoms share the space.", "Our own script averages the atoms' charges, and gives any maximum of the density on a bond between two like atoms of a non-metal or metalloid to those atoms.", "The remaining notes are on the crystal's structure and ground state.", "In our tests on five chlorides and bromides, the gap in r²SCAN with a U was up to 1.5 eV too narrow. We have tested no fluoride, whose gap may be several eV too narrow.", "r²SCAN+U can choose the wrong magnetic order, or give one to a crystal that really has none."], "structure": {"cell": {"a": 4.139, "c": 13.798}, "sites": [["In", "4e", 0, 0, 0.3476], ["V", "2a", 0, 0, 0], ["F", "4c", 0, 0.5, 0], ["F", "4e", 0, 0, 0.1506]], "relaxed_in": "r²SCAN+U (U = 1 eV on V)", "starting_structure": "a calculated one from the Alexandria database"}, "values": {"mean_charges_e": {"In": 0.91, "V": 1.62, "F": -0.86}, "mean_basin_volumes_Å3": {"In": 26.5, "V": 9.8, "F": 13.9}}, "ground_state": {"method": "r²SCAN+U", "program": "our DFT code", "energy_above_hull_meV_per_atom": 121, "magnetic_order": "antiferromagnetic"}, "run_times": {"this_property": ["Our DFT code, r²SCAN+U single point with Bader charges (14 atoms, 200 k-points, spin-polarised): 24 s on 16 vCPUs (AMD EPYC)."]}}